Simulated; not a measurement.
{"formula": "CsNaTe", "space_group": "P4/nmm", "property": "point defect", "of": {"defect": "Na on Cs's site"}, "method": {"name": "r²SCAN+rVV10 supercell at one k-point, searched from several starting structures in PBEsol, corrected for its size, and set against HSE06's band edges", "program": "VASP 6.6.1, with our DFT code for the band edges and the permittivity, and pydefect 0.10.1 for the correction", "known_error": "This sort of defect wasn't checked systematically, but donors' levels deeper than 0.1 eV were 0.4 eV from measured ones on average, and anion vacancies' 0.6 eV, and localised holes were up to 0.8 eV too deep; formation energies were 0.5 eV off for Schottky and Frenkel pairs, nearly all in halides, and a like calculation of neutral oxygen vacancies was 0.8 eV off."}, "notes": ["Charges from +2 to −2 were calculated, in a supercell of 48 atoms whose images lie 13.6 Å apart. There, at one mean-value k-point, away from Γ, VASP relaxed 21 defect structures with PBEsol, and then, with r²SCAN+rVV10, the best at each charge that the defect held. A relaxation stops, often at its first step in the second functional, once it is predicted to gain under 4 meV more in the first or 8 meV in the second, and that gain is counted. One that runs out of steps may have up to 50 meV left. The size correction (after Kumagai and Oba) uses a static permittivity of 7.3 to 7.6 by axis.", "An electron that might trap itself beside it wasn't sought. Only the nearest neighbours are listed, so longer bonds may be left out. HSE06 often makes so wide a gap too narrow, by a few tenths of an eV or, in the widest, by over 2 eV, so levels may lie further from one edge or both than is given, and one just inside the true gap may be missed. The edges' error also passes into the formation energies of charged states, and of those with a shallow or localised carrier.", "The remaining notes are on the crystal's structure and ground state.", "The gap in r²SCAN+rVV10 is typically 20 to 30% too narrow, by our tests.", "With spin–orbit coupling a gap in r²SCAN+rVV10 is usually too narrow, so it needn't be nearer the real one than the gap without."], "caution": "The crystal's structure or ground state is in some doubt; see the notes after the results.", "values": {"host_band_gap_eV": 2.9, "stable_charges": [1, 0], "transition_levels": [{"charges": "+1/0", "above_valence_band_eV": 0.21, "below_conduction_band_eV": 2.69, "kind": "hole localised at the defect"}], "formation_energy_with_fermi_level_at_valence_band_top_eV": {"+2": 1.09, "+1": 0.31, "0": 0.53, "-1": 3.62, "-2": 7.12}, "formation_energy_with_fermi_level_in_mid_gap_eV": 0.53, "growth_for_these_energies": {"favours_the_defect": "most", "chemical_potentials_from_elements_at_0_K_eV": {"Na": 0.0, "Cs": -0.41}, "in_equilibrium_with": ["solid Cs₂Na₁₂Te₇ from Alexandria"]}, "opposite_growth": {"chemical_potentials_from_elements_at_0_K_eV": {"Na": -1.52, "Cs": -1.56}, "in_equilibrium_with": ["solid Cs₂Te from the Materials Project"], "adds_to_formation_energy_eV": 0.37}, "unpaired_electrons": {"+1": 1, "0": 0}, "capture_of_a_carrier": {"charge_before": 1, "captures": "electron", "zero_phonon_line_eV": 2.69, "relaxation_energy_eV": 0.52, "mean_phonon_energy_meV": 13, "huang_rhys_factor": 38.5, "classical_barrier_to_nonradiative_capture_eV": 2.29, "emission_peak_if_radiative_eV": 2.17, "emission_width_at_300_K_eV": 0.39}}, "structure": {"origin_choice": 2, "cell": {"a": 5.278, "c": 8.508}, "sites": [["Cs", "2c", 0.25, 0.25, 0.3449], ["Na", "2a", 0.75, 0.25, 0], ["Te", "2c", 0.25, 0.25, 0.7998]], "relaxed_in": "r²SCAN+rVV10", "starting_structure": "a calculated one from the Materials Project"}, "ground_state": {"method": "r²SCAN+rVV10", "program": "our DFT code", "energy_above_hull_meV_per_atom": 0, "magnetic_order": "none"}, "notes_on_the_results": {"notes": ["Aligned by the mean electrostatic potential, HSE06's valence-band top lies 0.28 eV below r²SCAN+rVV10's, and its conduction-band bottom 0.02 eV above r²SCAN+rVV10's, whose gap is 2.59 eV with the supercell's settings. These values leave out spin–orbit coupling, which narrows the ground state's gap by 0.25 eV. Unless it is said below, a deep level stays put while those edges move, so its depth changes by that edge's shift.", "At the level (+1/0) the hole is localised on a pair of Te that were 5.03 Å apart. Its energy is taken from the orbital that it empties, in the distorted cell with that orbital filled, since r²SCAN would spread it out, and moves with the valence-band top from r²SCAN to HSE06. No negative state was found to be stable in the gap (though the crossing (0/−1) lies only 0.20 eV inside the conduction band).", "At a charge of 0, it has 4 Te at 3.39 to 4.83 Å, 3 Na at 3.63 to 4.00 Å and 2 Cs at 4.25 Å, where Cs had 6 Te at 3.87 to 4.64 Å, 4 Na at 3.95 Å and 4 Cs at 4.57 Å (of which 2 Cs are now 4.86 Å away, 1 Na is now 4.36 Å away and 2 Te are now 4.43 Å away), and lies 0.6 Å off the site. At a charge of +1 the defect has the localised hole. It is shared by two Te, which close from 5.03 to 4.48 Å and hold 49% and 38% of its orbital.", "At a charge of +2 it or the atoms near it can rearrange, but the best such structure that was found misses being stable by 0.78 eV where it comes nearest: it has 3 Te at 3.15 to 3.32 Å, 1 Na at 3.43 Å and 2 Cs at 4.21 Å, where Cs had 6 Te at 3.87 to 4.64 Å, 4 Na at 3.95 Å and 4 Cs at 4.57 Å (of which 2 Cs are now 5.38 Å away, 3 Na are now 4.18 to 4.26 Å away and 3 Te are now 4.90 to 5.13 Å away), and lies 1.4 Å off the site, and 2 Te atoms have moved 1.2 to 1.3 Å off their sites, and two Te have formed a bond of 2.87 Å.", "At a charge of +1 the defect can capture an electron from the conduction-band bottom, which frees 2.69 eV. The atoms then move, by 6.5 amu^½ Å in mass-weighted distance, and give 0.52 eV to phonons, so the emission peaks at 2.17 eV. Of that relaxation, 0.17 eV is the correction for the cell's size, mostly for the ions' polarisation beyond it. The motion and its forces are only those within the cell. By the forces that set off that motion, the phonons' mean energy is 13 meV, and so the Huang–Rhys factor is 39. That makes the band 0.20 eV wide at half its height in the cold, and 0.39 eV at 300 K. The two states' parabolas cross 2.3 eV up, which is the classical barrier to capture without light. Any error in HSE06's gap passes into these energies. Stiff modes rule the phonons' mean energy, so the Huang–Rhys factor is a lower bound. In our tests in GaN, this method's emission peaks were 0.15 to 0.9 eV too low.", "The remaining notes are on the crystal's structure and ground state.", "Learned potentials relaxed some other structures of this formula and put them higher, and DFT didn't calculate them, so one may still be lower."]}, "run_times": {"this_property": ["Our DFT code, r²SCAN single point, 2 runs (6 atoms): 7 s (36 k-points) and 8 s (150 k-points) on 4 vCPUs (AMD EPYC).", "Our DFT code, r²SCAN single point with band energies, 2 runs (6 atoms, 36 k-points): 8 s (bands at 12 k-points) and 12 s (bands at 46 k-points) on 4 vCPUs (AMD EPYC).", "Our DFT code, HSE06 single point with band energies (6 atoms, 75 k-points, bands at 2 k-points): 43 s on 16 vCPUs (Intel Xeon).", "Our DFT code, r²SCAN single point with band energies (6 atoms, 72 k-points, bands at 4 k-points): 13 s on 4 vCPUs (Intel Xeon).", "Our DFT code, r²SCAN DFPT Γ-point phonons, permittivity and Born charges with their ground state (6 atoms, 64 k-points, further k-points of its own for the field's response): 15 s on 16 vCPUs (AMD EPYC).", "pydefect, finite-size charge corrections, 31 runs: 2 to 4 s each on 4 vCPUs, summing to 88 s.", "Its runs, timed or not, include those on the perfect crystal, and any on an element, but not those behind its hull of competing phases."]}}